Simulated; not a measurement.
{"formula": "BaSn4(PO4)6", "space_group": "R-3", "property": "large polarons", "method": {"name": "r²SCAN, by Fröhlich's model and Feynman's solution of it, from the band masses, the Born charges and the vibrations at Γ", "program": "dft", "known_error": "In our tests on six simple semiconductors and halides, the electrons' coupling lay within 20% of the value that follows from measurements in five (listed by Devreese, arXiv:cond-mat/0004497) and was half of it in CuCl (whose measured phonon we took from memory), and holes, edges of d or f bands and compounds of Pb, Bi or Po weren't tested."}, "notes": ["Spin–orbit coupling is left out. Where an edge is made of the levels of Sn, other than s levels, it can change that carrier's mass severalfold, and the other values change with the mass.", "Masses are in electron masses, at the polar phonons' energy from each band edge, and α is the Fröhlich coupling. The model leaves out short-range forces, which can trap a carrier whatever its α.", "Here k is in the reciprocal vectors of the cell that is given.", "The remaining notes are on the crystal's structure and ground state.", "The gap in r²SCAN is typically 20 to 30% too narrow, by our tests."], "structure": {"cell": {"a": 8.311, "c": 23.826}, "sites": [["Ba", "3a", 0, 0, 0], ["Sn", "6c", 0, 0, 0.1493], ["Sn", "6c", 0, 0, 0.3469], ["P", "18f", 0.002, 0.2904, 0.2506], ["O", "18f", 0.0224, 0.2112, 0.1953], ["O", "18f", 0.035, 0.8319, 0.0925], ["O", "18f", 0.0827, 0.859, 0.397], ["O", "18f", 0.0913, 0.8575, 0.7026]], "relaxed_in": "r²SCAN", "starting_structure": "a guess, made by putting other elements into another crystal's structure, and relaxing or resizing it with learned potentials"}, "values": {"electron_frohlich_coupling": 2.67, "electron_polaron_binding_meV": 165, "electron_polaron_mass_m_e": 0.94, "hole_frohlich_coupling": null, "hole_polaron_binding_meV": null, "hole_polaron_mass_m_e": null, "mean_longitudinal_polar_phonon_meV": 60}, "ground_state": {"method": "r²SCAN", "program": "dft", "energy_above_hull_meV_per_atom": 0, "magnetic_order": "none"}, "notes_on_the_results": {"notes": ["ε∞ is 2.77 and ε₀ is 7.10, and 1/ε∞ − 1/ε₀, as a mean over directions, is 0.220. The longitudinal polar modes that screen most lie between 23 and 153 meV. One mean stands for them only roughly.", "Electrons, at Γ: the conductivity mass is 0.55, and α uses ⟨√m⟩² = 0.55. Summed over the polar modes, α is 2.67, and with a mean phonon of 60 meV the length √(ħ/2mω) is 10.8 Å. The polaron is bound by 165 meV, and its mass is 0.94.", "Holes, at a point near k = (0.07, 0, 0.47): the conductivity mass is 17, and α uses ⟨√m⟩² = 18, over 2 bands. Summed over the polar modes, α is 15.02, and with a mean phonon of 60 meV the length √(ħ/2mω) is 1.9 Å. The polaron is bound by 1610 meV, and its mass is 23000. With the band's anisotropy, the coupling is taken to add to the polaron's mass as α = 16.84 would in a round band. The bands' mixing, which is left out, would make the polaron heavier. By direction and band, the masses run from about 3.9 to 55 or more, so one mass stands for them only roughly. The polaron's binding and mass are unsure, since so strongly coupled a carrier may well trap itself and hop, which a large polaron's model doesn't describe. None of these numbers for the holes counts as a value, since in r²SCAN another valley at a point near k = (0, 0.44, 0.13), or a flat stretch of the band, lies within 0.05 eV of their edge, and the model leaves that out."]}, "run_times": {"this_property": ["r²SCAN DFPT Γ-point phonons, permittivity and Born charges with their ground state (35 atoms, 25 k-points, further k-points of its own for the field's response): 2.6 min on 16 vCPUs (Intel Xeon).", "r²SCAN single point with band energies, 4 runs (35 atoms, 25 k-points): from 6 s (bands at 14 k-points) to 1.7 min (bands at 393 k-points) on 16 vCPUs, summing to 3.3 min.", "r²SCAN single point with band energies (35 atoms, 25 k-points, bands at 1 k-point): 11 s on 4 vCPUs (AMD EPYC).", "Together these used 94 vCPU-minutes."]}}